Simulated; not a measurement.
{"formula": "La2WO4(TeO3)2", "space_group": "C2/c", "property": "band gap under pressure", "method": {"name": "r²SCAN, from cells of slightly less and more volume with the shape and atoms relaxed, at 0 K", "program": "dft", "known_error": "In our tests of r²SCAN on nine mostly stiff crystals without moments, the gap's dE/d ln V was on average 1.0 eV from the measured one and its dE/dP 7 meV per GPa, though a soft crystal's error per GPa can be many times that."}, "notes": ["The slopes leave out spin–orbit coupling, which can change them.", "The remaining notes are on the crystal's structure and ground state.", "In a wide-gap oxide of Ti, V, Nb, Ta, Mo or W, the gap in r²SCAN is typically 0 to 15% below the measured edge of absorption, by our tests."], "structure": {"cell": {"a": 12.968, "b": 5.578, "c": 12.238, "beta": 90.01}, "sites": [["La", "8f", 0.0969, 0.2417, 0.4434], ["W", "4e", 0, 0.7093, 0.25], ["Te", "8f", 0.1922, 0.2522, 0.1436], ["O", "8f", 0.0091, 0.3975, 0.6072], ["O", "8f", 0.0831, 0.1236, 0.0608], ["O", "8f", 0.1037, 0.0848, 0.7732], ["O", "8f", 0.1224, 0.4112, 0.2583], ["O", "8f", 0.2228, 0.4761, 0.5548]], "relaxed_in": "r²SCAN", "starting_structure": "a guess, made by putting other elements into another crystal's structure, and relaxing or resizing it with learned potentials"}, "values": {"gap_slope_with_pressure_meV_per_GPa": -23.9, "gap_slope_with_log_volume_eV": 1.93, "least_direct_gap_slope_with_log_volume_eV": 1.8, "hydrostatic_bulk_modulus_GPa": 80.8}, "ground_state": {"method": "r²SCAN", "program": "dft", "energy_above_hull_meV_per_atom": 0, "band_gap_eV": 3.9, "band_gap_with_spin_orbit_eV": 3.86, "magnetic_order": "none"}, "notes_on_the_results": {"notes": ["With 2% less and more volume (steps of 0.02 in ln V), and the shape and atoms relaxed, the pressure changes by +1.71 and −1.52 GPa, which is a bulk modulus of 80.8 GPa. Each 1% of volume changes a by 0.53%, b by 0.39% and c by 0.08%, and the angles too.", "The r²SCAN gap changes by −41 meV when squeezed and by +37 meV when stretched, so dE/d ln V is 1.93 eV and dE/dP is −23.9 meV per GPa.", "The least direct gap changes by −38 meV when squeezed and by +34 meV when stretched, so its dE/d ln V is 1.80 eV and its dE/dP is −22.2 meV per GPa."]}, "run_times": {"this_property": ["r²SCAN relaxation in a fixed cell, 7 runs (30 atoms, 108 k-points): from 53 s (4 steps) to 1.9 min (6 steps) on 16 vCPUs, summing to 9.0 min.", "r²SCAN single point with band energies, 3 runs (30 atoms, 24 k-points): from 10 s to 18 s (both of those: bands at 29 k-points) on 16 vCPUs, summing to 39 s.", "Together these used 2.6 vCPU-hours."]}}